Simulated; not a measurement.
{"formula": "Y(SH)2I", "space_group": "P2_1/m", "property": "spin–orbit splittings at the band edges", "method": {"name": "r²SCAN with spin–orbit coupling", "program": "dft", "known_error": "In our tests on 11 semiconductors with no atom heavier than tellurium, r²SCAN's split-off energies were typically 5% under the measured ones (in Carrier and Wei, arXiv:cond-mat/0403409), while its gaps are usually too narrow, and its spin splittings have had only one test against measurement (Sakano et al., arXiv:1205.3005)."}, "notes": ["The bands, and so the gap, were made self-consistent with spin–orbit coupling, with no atom moved.", "The crystal has an inversion, which with time reversal keeps every level twofold, so no band's spins are split.", "The remaining notes are on the crystal's structure and ground state.", "The gap in r²SCAN+rVV10 is typically 20 to 30% too narrow, by our tests.", "With spin–orbit coupling a gap in r²SCAN+rVV10 is usually too narrow, so it needn't be nearer the real one than the gap without."], "values": {"r²SCAN_gap_without_the_coupling_eV": 2.52, "r²SCAN_gap_with_the_coupling_eV": 2.34, "valence_top_at": "Γ", "conduction_bottom_at": "Γ", "valence_spin_splitting_meV": 0, "valence_spin_splitting_coefficient_α_eV_Å": 0, "conduction_spin_splitting_meV": 0, "conduction_spin_splitting_coefficient_α_eV_Å": 0}, "structure": {"cell": {"a": 7.805, "b": 4.057, "c": 7.985, "beta": 102.16}, "sites": [["Y", "2e", 0.2259, 0.25, 0.3794], ["H", "2e", 0.1267, 0.25, 0.8211], ["H", "2e", 0.6633, 0.25, 0.257], ["S", "2e", 0.0381, 0.25, 0.6567], ["S", "2e", 0.6048, 0.25, 0.4041], ["I", "2e", 0.7181, 0.25, 0.9068]], "relaxed_in": "r²SCAN+rVV10", "starting_structure": "a calculated one, made by putting other elements into a structure from the Materials Project or the Crystallography Open Database and relaxing it with the learned potential PET-OMat"}, "ground_state": {"method": "r²SCAN+rVV10", "program": "dft", "energy_above_hull_meV_per_atom": 0, "magnetic_order": "none"}, "notes_on_the_results": {"notes": ["Without the coupling, neither edge is a threefold level that lies clear of the other bands, so no split-off energy is given."]}, "run_times": {"this_property": ["r²SCAN single point, 2 runs (12 atoms): 5 s (36 k-points) and 15 s (150 k-points) on 4 vCPUs (AMD EPYC).", "r²SCAN single point with band energies (12 atoms, 36 k-points, bands at 102 k-points): 7 s on 16 vCPUs (AMD EPYC).", "r²SCAN single point with band energies, 2 runs (12 atoms, 36 k-points): 6 s (bands at 6 k-points) and 9 s (bands at 8 k-points) on 4 vCPUs (AMD EPYC).", "r²SCAN+SOC single point with band energies (12 atoms, 36 k-points, with a search for the band edges over many further k-points): 9 s on 16 vCPUs (AMD EPYC).", "Together these used 6.6 vCPU-minutes."]}}